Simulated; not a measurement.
{"material": "amorphous SiO₂/largely crystalline HfO₂ with an oxide layer of 75% Nb and 25% Mg", "family": "dipole layers between amorphous silica and largely crystalline hafnia", "design": {"dopant": "Mg", "codopant": "Nb", "share": 75}, "added_cations_1e14_per_cm2": {"Mg": 1.81, "Nb": 5.44}, "method": "Learned potentials made this structure. NEP89 quenched the two films, and PET-MAD relaxed them, and then, with every mass set to 25 u, melted the middle of the stack at 5000 K, held it at 3200 K for 4.5 ps, cooled it to 1400 K in 9 ps and then to 100 K, and relaxed it. r²SCAN at 500 eV (PAW, Γ point, dipole correction) then relaxed it for up to 12 steps, towards 0.12 eV/Å. Atoms tagged 0 stayed where the potentials put them, and those tagged 2 moved as one body. The undoped stacks' and crystalline oxides' values were calculated beforehand in the DFT code, with the same PAW files. A threshold shift is the vacuum step of a blank, which is the same stack with a layer of HfO₂, less this stack's.", "check_against_measurements": "This method missed its check: for six elements, differences between mean shifts were 0.32 V off, where 0.25 was allowed and predicting no change gives 0.44. That supports a large change's direction, and not its size. The other quantities are unchecked. No measured shift was compared for Nb.", "limits": "There is no silicon channel, gate metal or fixed charge, and the layer was put at the interface by hand. The potentials have no explicit long-range electrostatics. PET-MAD's energies favour large dipoles more than r²SCAN's do, so it probably exaggerates differences between layers. The slab's free faces can set its gap. The melt's height is fixed by an assumed volume for each oxide, which the added thickness mostly repeats.", "note": "This is one small glass. Its step scatters from glass to glass by 0.6 to 1.2 V, depending on the layer, so only the mean of many is a prediction. A state's shares are as the DFT code divides it among the atoms, and another division would give other shares.", "zero_of_the_shifts": "The blank only adds HfO₂ to HfO₂, which should shift nothing, yet its vacuum step lies 0.26 ± 0.05 V from that of the stack with no layer, for an unknown cause. So the zero of these shifts is unsure by about that much, and those from the blank were mostly more negative than the measured ones. This layer's mean shift is negative from the blank and positive from the stack with no layer, so the calculation doesn't show which way it moves a threshold.", "threshold_shift_of_all_cells_V": {"mean": -0.23, "standard_error": 0.07, "cells": 128, "mean_from_the_stack_with_no_layer": 0.035}, "r2SCAN": {"vacuum_step_hafnia_less_silica_eV": -1.629, "slab_gap_eV": 3.405, "highest_filled_state_shares": {"Si": 0.0, "O": 0.95, "Hf": 0.05, "Nb": 0.01, "Mg": 0.0}, "lowest_empty_state_shares": {"Si": 0.0, "O": 0.3, "Hf": 0.04, "Nb": 0.66, "Mg": 0.01}, "threshold_shift_V": 0.236, "largest_force_left_eV_per_angstrom": 0.086, "dopants": {"Mg": {"effective_coordination_number": 3.93, "oxygen_bond_angstrom": 1.949, "share_of_its_oxygens_on_Si": 0.0, "share_of_its_oxygens_on_Hf": 0.75}, "Nb": {"effective_coordination_number": 4.5, "oxygen_bond_angstrom": 1.913, "share_of_its_oxygens_on_Si": 0.08, "share_of_its_oxygens_on_Hf": 0.67}}, "Si_O_Si_bridges": 47, "oxygens_on_one_Si": 2, "O_O_bonds": 0}, "structure_from_the_learned_potentials": {"cell_angstrom": [10.5, 10.5, 29.0], "elements": "Si O O O O O O O O O Si Si O Si O O O O O Si O O Si Si Si O O Si O O O O O Si Si Si Si O O O Si O Si O O Si O Si O O O O O O O Si Si O O Si O Si Si O O Si O O O O O Si Hf Hf O Hf Hf O O O Hf O Hf O O O O O O O O O O O Hf Hf O O O O O O O O O O O Hf O O O Hf O Hf Hf O Hf O O Hf O Hf Hf O O Hf O O Hf O O Hf Hf O Hf O O O Hf O Hf O O Hf O O O Nb O O Mg Nb Nb O Nb O O O O O O O Nb O Nb O O O Mg", "tags": "0100100000001111101000011001101000111101010101101010101100100110000111101112121222122222222111221122211212211212121112121222111221112121111212211111111111111111111111111", "positions_angstrom": [[1.001, 0.464, 6.053], [0.79, 9.268, 9.756], [0.733, 9.462, 5.426], [10.414, 1.648, 5.712], [2.685, 8.74, 11.573], [9.079, 9.995, 8.39], [3.467, 5.588, 7.265], [7.79, 6.24, 5.065], [2.524, 7.428, 5.44], [0.857, 7.606, 7.378], [3.625, 1.691, 6.517], [9.263, 5.832, 5.648], [9.434, 1.937, 12.109], [4.189, 9.236, 11.34], [6.925, 1.176, 12.009], [7.545, 3.806, 11.959], [7.214, 6.463, 11.485], [1.061, 4.887, 7.615], [0.798, 0.074, 12.009], [0.24, 6.236, 8.008], [2.949, 3.075, 7.004], [9.174, 3.035, 7.745], [0.988, 7.881, 5.776], [8.042, 5.128, 11.159], [2.236, 4.084, 10.991], [4.939, 6.402, 5.117], [7.831, 2.153, 5.687], [0.304, 1.51, 11.366], [9.523, 5.454, 11.713], [4.55, 7.909, 7.197], [4.953, 1.6, 10.269], [6.599, 3.22, 7.745], [0.977, 0.293, 7.659], [2.572, 4.368, 7.878], [7.974, 2.293, 11.517], [0.056, 10.418, 8.896], [0.212, 6.362, 11.13], [7.397, 8.899, 10.227], [10.41, 6.859, 5.055], [5.29, 8.135, 11.78], [3.802, 6.824, 6.232], [7.93, 2.266, 9.896], [9.294, 2.764, 6.121], [7.994, 4.787, 9.553], [5.089, 1.95, 5.849], [6.444, 7.661, 10.753], [2.753, 4.05, 9.45], [7.906, 3.385, 8.722], [1.314, 2.772, 11.348], [3.947, 0.714, 7.75], [4.519, 10.493, 12.294], [9.305, 6.053, 7.272], [10.472, 1.227, 9.819], [6.349, 5.993, 7.227], [1.552, 5.512, 11.275], [5.313, 1.343, 11.877], [7.565, 9.588, 8.721], [6.233, 4.165, 5.29], [10.471, 6.529, 9.547], [6.339, 5.727, 5.62], [6.504, 0.295, 8.495], [4.951, 0.497, 9.029], [1.135, 9.123, 11.328], [2.498, 0.951, 5.605], [7.126, 8.416, 7.702], [6.422, 2.822, 6.158], [9.533, 4.225, 5.396], [3.944, 3.282, 15.498], [5.667, 7.05, 9.478], [3.385, 4.03, 12.082], [4.426, 9.64, 9.775], [5.906, 7.376, 7.932], [1.566, 3.382, 19.774], [8.915, 2.317, 19.89], [4.442, 8.474, 15.462], [8.726, 7.078, 23.516], [5.159, 8.12, 19.812], [1.722, 8.332, 21.932], [4.896, 1.508, 17.999], [1.725, 0.358, 22.126], [3.474, 9.744, 22.415], [5.224, 8.332, 21.934], [5.602, 2.705, 16.438], [10.478, 5.928, 23.939], [3.474, 3.121, 23.887], [8.725, 5.606, 22.13], [10.475, 8.368, 23.888], [5.223, 3.082, 21.93], [6.971, 3.12, 23.886], [6.974, 8.37, 23.891], [3.476, 0.681, 23.94], [10.147, 4.3, 20.308], [2.468, 3.732, 17.946], [9.982, 6.998, 19.832], [3.475, 4.493, 22.415], [10.475, 9.743, 22.418], [9.005, 3.3, 15.276], [2.233, 1.543, 13.898], [10.475, 3.12, 23.884], [6.974, 0.681, 23.945], [1.725, 3.083, 21.93], [2.704, 6.094, 16.688], [8.722, 0.418, 18.788], [3.475, 5.93, 23.942], [7.408, 7.096, 19.844], [8.724, 8.332, 21.934], [5.227, 0.357, 22.126], [3.209, 0.046, 18.614], [4.932, 9.59, 18.438], [5.224, 5.607, 22.127], [2.564, 10.296, 16.672], [6.974, 9.743, 22.42], [1.871, 4.324, 14.421], [1.726, 7.078, 23.514], [4.918, 2.772, 19.756], [8.199, 5.743, 17.778], [6.656, 0.351, 18.459], [8.724, 0.356, 22.131], [6.93, 9.544, 20.163], [5.225, 1.828, 23.514], [3.53, 6.944, 20.187], [8.724, 1.828, 23.515], [5.224, 7.078, 23.516], [6.973, 5.931, 23.94], [1.588, 5.681, 19.293], [9.3, 1.901, 16.68], [0.338, 1.854, 19.7], [10.475, 0.681, 23.941], [1.726, 1.83, 23.513], [9.276, 8.417, 17.533], [0.117, 9.385, 20.31], [1.53, 7.608, 19.982], [6.973, 4.494, 22.415], [3.556, 4.246, 20.307], [10.476, 4.494, 22.414], [5.155, 4.057, 18.156], [7.274, 4.426, 20.279], [2.171, 8.451, 18.277], [8.874, 8.8, 19.603], [1.727, 5.608, 22.124], [2.574, 8.196, 16.325], [3.471, 8.371, 23.885], [8.724, 3.082, 21.932], [3.479, 5.564, 18.604], [6.888, 9.365, 17.006], [9.915, 0.088, 15.815], [0.775, 8.3, 15.396], [9.411, 8.676, 15.742], [4.939, 2.382, 13.027], [0.039, 5.113, 16.61], [6.271, 5.568, 17.566], [1.626, 4.278, 16.258], [3.242, 3.008, 13.731], [8.989, 3.238, 18.16], [8.665, 5.014, 15.986], [7.291, 1.637, 16.884], [6.734, 4.441, 16.033], [5.071, 6.839, 18.226], [7.79, 9.066, 14.619], [0.818, 2.461, 16.361], [3.438, 9.493, 20.351], [3.127, 1.759, 19.752], [6.05, 9.517, 15.398], [8.829, 6.634, 15.149], [8.601, 5.629, 19.637], [6.756, 1.852, 19.871], [0.299, 7.823, 11.847], [5.519, 0.75, 15.314], [1.374, 0.76, 15.47]]}, "structure_after_r2SCAN": {"cell_angstrom": [10.5, 10.5, 29.0], "elements": "Si O O O O O O O O O Si Si O Si O O O O O Si O O Si Si Si O O Si O O O O O Si Si Si Si O O O Si O Si O O Si O Si O O O O O O O Si Si O O Si O Si Si O O Si O O O O O Si Hf Hf O Hf Hf O O O Hf O Hf O O O O O O O O O O O Hf Hf O O O O O O O O O O O Hf O O O Hf O Hf Hf O Hf O O Hf O Hf Hf O O Hf O O Hf O O Hf Hf O Hf O O O Hf O Hf O O Hf O O O Nb O O Mg Nb Nb O Nb O O O O O O O Nb O Nb O O O Mg", "tags": "0100100000001111101000011001101000111101010101101010101100100110000111101112121222122222222111221122211212211212121112121222111221112121111212211111111111111111111111111", "positions_angstrom": [[1.001, 0.464, 6.053], [0.805, 9.291, 9.775], [0.733, 9.462, 5.426], [10.414, 1.648, 5.712], [2.716, 8.785, 11.603], [9.079, 9.995, 8.39], [3.467, 5.588, 7.265], [7.79, 6.24, 5.065], [2.524, 7.428, 5.44], [0.857, 7.606, 7.378], [3.625, 1.691, 6.517], [9.263, 5.832, 5.648], [9.493, 1.979, 12.094], [4.211, 9.303, 11.361], [6.989, 1.127, 11.953], [7.57, 3.792, 11.951], [7.158, 6.444, 11.487], [1.061, 4.887, 7.615], [0.862, 0.111, 12.029], [0.24, 6.236, 8.008], [2.949, 3.075, 7.004], [9.174, 3.035, 7.745], [0.988, 7.881, 5.776], [8.027, 5.132, 11.156], [2.28, 4.11, 11.002], [4.939, 6.402, 5.117], [7.831, 2.153, 5.687], [0.368, 1.537, 11.368], [9.494, 5.511, 11.708], [4.55, 7.909, 7.197], [4.991, 1.65, 10.222], [6.599, 3.22, 7.745], [0.977, 0.293, 7.659], [2.572, 4.368, 7.878], [8.022, 2.287, 11.502], [0.059, 10.426, 8.903], [0.214, 6.381, 11.134], [7.408, 8.891, 10.223], [10.41, 6.859, 5.055], [5.314, 8.204, 11.791], [3.802, 6.824, 6.232], [7.962, 2.262, 9.885], [9.294, 2.764, 6.121], [7.987, 4.789, 9.551], [5.089, 1.95, 5.849], [6.433, 7.673, 10.755], [2.768, 4.075, 9.451], [7.906, 3.385, 8.722], [1.412, 2.768, 11.355], [3.947, 0.714, 7.75], [4.525, 10.598, 12.276], [9.305, 6.053, 7.272], [10.507, 1.24, 9.827], [6.349, 5.993, 7.227], [1.523, 5.494, 11.307], [5.383, 1.393, 11.816], [7.565, 9.588, 8.721], [6.233, 4.165, 5.29], [10.486, 6.538, 9.548], [6.339, 5.727, 5.62], [6.504, 0.295, 8.495], [4.958, 0.515, 9.019], [1.164, 9.15, 11.344], [2.498, 0.951, 5.605], [7.126, 8.416, 7.702], [6.422, 2.822, 6.158], [9.533, 4.225, 5.396], [4.576, 3.751, 15.441], [5.65, 7.073, 9.48], [3.495, 4.182, 12.027], [4.427, 9.68, 9.79], [5.906, 7.376, 7.932], [2.154, 4.042, 19.878], [9.441, 3.121, 19.966], [5.065, 9.044, 15.592], [9.333, 7.774, 23.622], [5.806, 8.745, 19.927], [2.329, 9.028, 22.037], [5.469, 2.125, 18.105], [2.332, 1.053, 22.232], [4.082, 10.44, 22.521], [5.832, 9.028, 22.039], [6.165, 3.328, 16.54], [11.085, 6.624, 24.045], [4.082, 3.817, 23.992], [9.332, 6.301, 22.236], [11.082, 9.064, 23.994], [5.83, 3.777, 22.036], [7.578, 3.816, 23.992], [7.581, 9.066, 23.997], [4.083, 1.377, 24.046], [10.727, 5.009, 20.401], [3.089, 4.356, 18.064], [10.611, 7.721, 19.993], [4.082, 5.189, 22.521], [11.082, 10.438, 22.524], [9.636, 3.886, 15.417], [2.581, 1.98, 14.016], [11.082, 3.815, 23.99], [7.581, 1.376, 24.05], [2.332, 3.778, 22.036], [3.332, 6.674, 16.769], [9.338, 1.153, 18.801], [4.083, 6.626, 24.048], [7.962, 7.801, 20.019], [9.331, 9.028, 22.039], [5.834, 1.052, 22.232], [3.835, 0.673, 18.708], [5.569, 10.217, 18.574], [5.831, 6.303, 22.233], [3.177, 10.874, 16.789], [7.581, 10.439, 22.526], [2.41, 4.797, 14.529], [2.333, 7.773, 23.619], [5.483, 3.409, 19.868], [8.828, 6.424, 17.97], [7.253, 1.01, 18.537], [9.331, 1.052, 22.237], [7.58, 10.264, 20.27], [5.832, 2.524, 23.62], [4.166, 7.59, 20.314], [9.332, 2.524, 23.621], [5.831, 7.774, 23.622], [7.58, 6.627, 24.046], [2.204, 6.348, 19.416], [9.886, 2.438, 16.846], [0.86, 2.587, 19.814], [11.082, 1.376, 24.046], [2.333, 2.525, 23.619], [9.898, 9.057, 17.708], [0.745, 10.118, 20.405], [2.19, 8.278, 20.102], [7.58, 5.189, 22.521], [4.165, 4.903, 20.417], [11.083, 5.189, 22.52], [5.728, 4.667, 18.262], [7.918, 5.088, 20.377], [2.846, 9.012, 18.366], [9.517, 9.544, 19.71], [2.335, 6.303, 22.229], [3.192, 8.774, 16.41], [4.078, 9.067, 23.991], [9.331, 3.778, 22.037], [4.079, 6.217, 18.702], [7.521, 10.008, 17.103], [10.456, 0.652, 15.944], [1.367, 8.9, 15.538], [9.984, 9.214, 15.891], [5.139, 2.526, 12.902], [0.69, 5.686, 16.804], [6.915, 6.14, 17.773], [2.228, 4.833, 16.368], [3.651, 3.374, 13.769], [9.53, 3.934, 18.176], [9.296, 5.536, 16.215], [7.851, 2.278, 16.951], [7.355, 5.035, 16.219], [5.717, 7.447, 18.365], [8.418, 9.587, 14.734], [1.405, 3.008, 16.549], [4.001, 10.142, 20.452], [3.701, 2.401, 19.858], [6.673, 10.087, 15.488], [9.47, 7.191, 15.405], [9.219, 6.398, 19.811], [7.346, 2.538, 19.943], [0.334, 7.841, 11.849], [6.149, 1.309, 15.384], [1.884, 1.263, 15.663]]}, "run_times": ["melt and quench of 2 cells with the learned potential PET-MAD, 64 runs (169 atoms): 3,470 to 7,090 s each on 4 vCPUs (AMD EPYC, Intel Xeon).", "r²SCAN relaxation, 128 runs (169 atoms): 114 to 1,054 s each on 16 vCPUs (AMD EPYC, Intel Xeon).", "HSE06 single point, 4 runs (169 atoms): 475 to 845 s each on 16 vCPUs (AMD EPYC, Intel Xeon)."]}